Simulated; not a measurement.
{"formula": "Sr2NbN3", "space_group": "C2/c", "property": "relaxed structure and formation energy", "method": {"name": "r²SCAN", "program": "dft", "known_error": "On compounds other than oxides and halides in our tests, it missed measured formation enthalpies by 0.06 eV per atom and volumes by 1.6% on average. Its competing phases and elements may have used any of our builds. Put on one zero, their energies agreed within 0.13 meV per atom in nine of ten, but about one magnetic run in fifty ended in another state."}, "notes": ["A learned potential took the relaxation's first steps, and DFT finished it. No distortion of lower symmetry was looked for, except any that an order of spins or orbitals brings, so the crystal may be unstable against one.", "The hull is built from a list of measured and predicted phases of these elements, in the same method. Most of those were relaxed by a learned potential and then loosely by DFT, which in a few left the potential's cell as it was.", "In our tests the cohesive energies of 22 transition metals missed by 0.4 eV per atom on average, and a compound carries its elements' errors in proportion.", "A label such as N1 counts that element's sites, in the structure's order.", "A crystal with this formula and space group has been made, but this one began from another, predicted structure, and needn't have the same arrangement of atoms.", "The formation energy is relative to fcc Sr (ferromagnetic in r²SCAN, unlike the real metal; the moments lower that metal by about 8 meV per Sr atom), bcc Nb and N₂ molecules.", "The gap in r²SCAN is typically 20 to 30% too narrow, by our tests."], "values": {"formation_energy_eV_per_atom": -1.197, "energy_above_hull_meV_per_atom": 96, "cohesive_energy_eV_per_atom": 5.26, "band_gap_eV": 1.4, "gap_is_direct": false, "least_direct_gap_eV": 1.74, "density_g_per_cm3": 4.91, "volume_Å3_per_atom": 17.49, "magnetic_order": "none", "dimensions_of_bonding": 3, "is_polar": false, "nearest_neighbours_Å": {"Nb–N": 1.94, "Sr–N": 2.49}, "neighbours": {"Sr": "5 N at 2.49 to 2.68 Å [distorted SrN₅ trigonal bipyramid]", "Nb": "5 N (1 at 1.94, 2 at 2.00 and 2 at 2.26 Å) and 2 Nb at 3.22 Å [NbN₅ trigonal bipyramid]", "N1": "1 Nb at 1.94 Å and 4 Sr (2 at 2.53 and 2 at 2.64 Å)", "N2": "2 Nb at 2.00 and 2.26 Å (98° apart) and 3 Sr (1 at 2.49, 1 at 2.54 and 1 at 2.68 Å)"}, "shortest_distances_of_other_pairs_Å": {"Sr–Sr": 3.29, "Sr–Nb": 3.44}, "lowest_mixture_of_other_formulas": [{"formula": "Sr5NbN5", "space_group": "Pbcm", "share_of_atoms": 0.65, "formation_energy_eV_per_atom": -1.095, "structure_is_from": "the Materials Project"}, {"formula": "Nb5N6", "space_group": "P6_3/mcm", "share_of_atoms": 0.237, "formation_energy_eV_per_atom": -1.285, "structure_is_from": "the Materials Project"}, {"formula": "SrN2", "space_group": "I4/mmm", "share_of_atoms": 0.113, "formation_energy_eV_per_atom": -0.654, "structure_is_from": "the Materials Project"}], "energy_above_that_mixture_meV_per_atom": -107}, "structure": {"cell": {"a": 10.952, "b": 7.151, "c": 6.055, "beta": 117.73}, "sites": [["Sr", "8f", 0.1673, 0.0908, 0.0791], ["Nb", "4e", 0, 0.4233, 0.25], ["N", "4e", 0, 0.1523, 0.25], ["N", "8f", 0.134, 0.4426, 0.0589]], "relaxed_in": "r²SCAN", "before_relaxation": {"source": "a guess, made by putting other elements into another crystal's structure, and relaxing or resizing it with learned potentials", "space_group": "C2/c", "cell": {"a": 10.972, "b": 7.022, "c": 6.123, "beta": 117.41}, "sites": [["Sr", "8f", 0.1679, 0.0869, 0.0785], ["Nb", "4e", 0, 0.4223, 0.25], ["N", "4e", 0, 0.1483, 0.25], ["N", "8f", 0.133, 0.4435, 0.0581]]}}, "notes_on_the_results": {"notes": ["Through its 5 N, Sr shares edges with 4 Sr and 2 Nb, and corners with 4 Sr (Sr–N–Sr 98 to 160°) and 4 Nb. Through its 5 N, Nb shares edges with 4 Sr and 2 Nb, and corners with 8 Sr.", "The crystal lies 96 meV per atom above another structure of this formula, one from the Materials Project in space group C2/c too but with its atoms arranged differently. That structure has a formation energy of −1.292 eV per atom and 17.7 Å³ per atom, and is listed with 24 atoms in its primitive cell. On its own mesh of k-points, that structure's gap is 2.7 eV in r²SCAN.", "The relaxed crystal is itself among the listed phases.", "No moments survive from a start with parallel spins.", "The band gap is indirect, from Γ to a point near k = (0.53, 0, −0.31). The least direct gap lies at a point near k = (0.54, 0, −0.3). Here k is in the reciprocal axes of the conventional cell."]}, "run_times": {"relaxation_and_ground_state": ["The learned potential PET-MAD, first guess at the structure, which DFT may not use (12 atoms): 12 s on 4 vCPUs (Intel Xeon).", "r²SCAN single point, 2 runs (12 atoms): 12 s (48 k-points, spin-polarised) and 34 s (180 k-points) on 4 vCPUs (Intel Xeon).", "r²SCAN relaxation (12 atoms, 48 k-points, 7 steps): 25 s on 4 vCPUs (Intel Xeon).", "r²SCAN single point with band energies (12 atoms, 48 k-points, bands at 97 k-points): 16 s on 16 vCPUs (Intel Xeon).", "r²SCAN single point with band energies (12 atoms, 48 k-points, bands at 17 k-points): 13 s on 4 vCPUs (Intel Xeon).", "Together these used 11 vCPU-minutes."]}}